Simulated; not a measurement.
{"formula": "ScZr4Ru", "space_group": "C2/m", "property": "electric field gradients and quadrupole couplings", "method": {"name": "r²SCAN", "program": "dft", "known_error": "In our tests on 74 crystals, 83 quadrupole couplings of various elements lay typically 10% from the measured ones, and within 25% four times in five, though small ones can be far off."}, "notes": ["The gradients are for atoms at rest. Vzz is the tensor's principal value of largest size. A coupling is the size of eQVzz/h, for the isotope's tabulated quadrupole moment Q (Stone, IAEA, INDC(NDS)-0833, 2021). A site's number counts its element's sites in the structure's order."], "caution": "Some of these results are doubtful; see the notes after them.", "values": {"sites": {"Sc": {"Vzz_1e21_V_per_m2": 1.37, "asymmetry": 0.89, "Vzz_axis": "along b", "isotope": "45Sc", "quadrupole_coupling_size_MHz": 7.27, "highest_NQR_line_MHz": 1.43}, "Zr1": {"Vzz_1e21_V_per_m2": -5.04, "asymmetry": 0.58, "isotope": "91Zr", "quadrupole_coupling_size_MHz": 21.4, "highest_NQR_line_MHz": 6.08}, "Zr2": {"Vzz_1e21_V_per_m2": -6.01, "asymmetry": 0.64, "isotope": "91Zr", "quadrupole_coupling_size_MHz": 25.6, "highest_NQR_line_MHz": 7.18}, "Ru": {"Vzz_1e21_V_per_m2": 7.76, "asymmetry": 0.19, "isotope": "101Ru", "quadrupole_coupling_size_MHz": 86.4, "highest_NQR_line_MHz": 25.7}}}, "structure": {"cell": {"a": 10.438, "b": 4.858, "c": 6.054, "beta": 124.12}, "sites": [["Sc", "2a", 0, 0, 0], ["Zr", "4i", 0.2882, 0, 0.6449], ["Zr", "4i", 0.3552, 0, 0.1974], ["Ru", "2c", 0, 0, 0.5]], "relaxed_in": "r²SCAN", "starting_structure": "a calculated one from the Alexandria database"}, "ground_state": {"method": "r²SCAN", "program": "dft", "energy_above_hull_meV_per_atom": 55, "magnetic_order": "none"}, "notes_on_the_results": {"notes": ["At Zr1, Zr2 and Ru, a coarser mesh of k-points may change the gradient by up to a quarter, or by 0.04 × 10²¹ V/m² where it is small.", "Where the asymmetry is near 1, Vzz's sign and axis say little."]}, "run_times": {"this_property": ["r²SCAN single point with electric field gradients, 2 runs (6 atoms): 12 s (1,536 k-points) and 25 s (3,200 k-points) on 16 vCPUs (AMD EPYC)."]}}